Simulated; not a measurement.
{"formula": "Ba3Pt4Sb4", "space_group": "Immm", "property": "relaxed structure and formation energy", "method": {"name": "r²SCAN+rVV10", "program": "our DFT code", "known_error": "On compounds with a large volume per atom in our tests, it missed measured formation enthalpies by 0.06 eV per atom and volumes by 1.7% on average. Its competing phases and elements may have used any of our builds. Put on one zero, their energies agreed within 0.13 meV per atom in nine of ten, but about one magnetic run in fifty ended in another state."}, "notes": ["A learned potential took the relaxation's first steps, and DFT finished it. No distortion of lower symmetry was looked for, except any that an order of spins or orbitals brings, so the crystal may be unstable against one.", "The values with spin–orbit coupling rest on a further run, with no atom moved. All the others leave it out. In our tests on six compounds, our DFT code and VASP differed by 0.01 eV per atom on average in the coupling's effect on the formation energy.", "The hull is built from a list of measured and predicted phases of these elements, in the same method. Most of those were relaxed by a learned potential and then loosely by DFT, which in a few left the potential's cell as it was.", "In our tests the cohesive energies of 22 transition metals missed by 0.4 eV per atom on average, and a compound carries its elements' errors in proportion.", "The states at the Fermi level are averaged over about 0.1 eV.", "A label such as Ba1 counts that element's sites, in the structure's order.", "The formation energy is relative to bcc Ba, fcc Pt and rhombohedral Sb.", "Our list of phases has no other structure of this formula, so none was compared."], "values": {"formation_energy_eV_per_atom": -0.952, "energy_above_hull_meV_per_atom": 39, "cohesive_energy_eV_per_atom": 4.8, "band_gap_eV": 0.0, "states_at_fermi_level_per_eV_per_atom": 0.32, "unenhanced_sommerfeld_coefficient_mJ_per_K2_per_mol_of_atoms": 0.76, "density_g_per_cm3": 9.4, "volume_Å3_per_atom": 26.96, "magnetic_order": "none", "formation_energy_with_spin_orbit_eV_per_atom": -0.923, "band_gap_with_spin_orbit_eV": 0.0, "states_at_fermi_level_with_spin_orbit_per_eV_per_atom": 0.36, "dimensions_of_bonding": 3, "is_polar": false, "nearest_neighbours_Å": {"Pt–Sb": 2.63, "Ba–Pt": 3.41, "Ba–Sb": 3.51}, "neighbours": {"Ba1": "4 Sb at 3.51 Å and 8 Pt at 3.65 Å", "Ba2": "6 Pt (2 at 3.41 and 4 at 3.69 Å) and 8 Sb (2 at 3.58, 4 at 3.60 and 2 at 3.66 Å)", "Pt1": "2 Sb at 2.63 Å, 1 Pt at 2.73 Å and 6 Ba (2 at 3.41 and 4 at 3.65 Å)", "Pt2": "5 Sb (2 at 2.68 and 3 at 2.71 Å) and 4 Ba at 3.69 Å", "Sb1": "4 Pt (2 at 2.68 and 2 at 2.71 Å), 4 Sb at 3.38 Å and 4 Ba (2 at 3.58 and 2 at 3.66 Å)", "Sb2": "3 Pt (2 at 2.63 and 1 at 2.71 Å) and 6 Ba (2 at 3.51 and 4 at 3.60 Å)"}, "lowest_mixture_of_other_formulas": [{"formula": "BaPtSb", "space_group": "P-6m2", "share_of_atoms": 0.545, "formation_energy_eV_per_atom": -1.071, "structure_is_from": "the Materials Project"}, {"formula": "BaPt2Sb2", "space_group": "C2/m", "share_of_atoms": 0.455, "formation_energy_eV_per_atom": -0.894, "structure_is_from": "our own calculations"}], "energy_above_that_mixture_meV_per_atom": 39}, "structure": {"cell": {"a": 4.717, "b": 4.85, "c": 25.926}, "sites": [["Ba", "2a", 0, 0, 0], ["Ba", "4j", 0.5, 0, 0.145], ["Pt", "4i", 0, 0, 0.4474], ["Pt", "4j", 0.5, 0, 0.298], ["Sb", "4i", 0, 0, 0.2491], ["Sb", "4j", 0.5, 0, 0.4023]], "relaxed_in": "r²SCAN+rVV10", "before_relaxation": {"source": "a calculated one from the Alexandria database", "space_group": "Immm", "cell": {"a": 4.75, "b": 4.935, "c": 26.286}, "sites": [["Ba", "2a", 0, 0, 0], ["Ba", "4j", 0.5, 0, 0.1449], ["Pt", "4i", 0, 0, 0.4478], ["Pt", "4j", 0.5, 0, 0.2983], ["Sb", "4i", 0, 0, 0.2485], ["Sb", "4j", 0.5, 0, 0.4021]]}}, "notes_on_the_results": {"notes": ["The relaxed crystal is itself among the listed phases, one from Alexandria.", "No lower state came from starting with parallel spins."]}, "run_times": {"relaxation_and_ground_state": ["The learned potential PET-MAD, first guess at the structure, which DFT may not use (11 atoms): 20 s on 4 vCPUs (AMD EPYC).", "Our DFT code, r²SCAN+rVV10 single point, 5 runs (11 atoms): from 8 s (120 k-points, light settings) to 26 s (288 k-points) on 4 vCPUs, summing to 95 s.", "Our DFT code, r²SCAN+rVV10 relaxation (11 atoms, 128 k-points, 5 steps): 25 s on 4 vCPUs (AMD EPYC 9R45).", "Our DFT code, r²SCAN+rVV10 single point with band energies (11 atoms, 144 k-points, bands at 144 k-points): 13 s on 16 vCPUs (AMD EPYC).", "Our DFT code, r²SCAN+rVV10 single point with density of states (11 atoms, 72 k-points, 576-point k-mesh for the density of states): 27 s on 4 vCPUs (Intel Xeon 6975P-C).", "Our DFT code, r²SCAN+rVV10+SOC single point with density of states (11 atoms, 72 k-points, 576-point k-mesh for the density of states): 28 s on 16 vCPUs (AMD EPYC).", "Together these used 22 vCPU-minutes."]}}